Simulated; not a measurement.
{"formula": "BaLaAgS3", "space_group": "Cmcm", "property": "surface energy and band edges", "of": {"face": "(0 0 1)", "termination": "half a plane of BaAgS, with S at 2.02 Å beneath it as cut"}, "method": {"name": "r²SCAN+rVV10 on a slab, with HSE06 for the band edges that are marked so", "program": "dft", "known_error": "In our tests on ten faces, ionisation energies were on average 0.4 eV off in HSE06 and 0.8 in r²SCAN, and up to 1.1 and 1.7 too low (MgO), and seven faces' affinities 0.3 and 0.4 eV off on average, and up to 0.9 and 1.2; the surface energy is untested."}, "notes": ["The band edges are the crystal's own, and leave out the face's states in the gap.", "The cut leaves half of one plane on each side, and a face that ends in a whole plane can have very different values.", "The cut breaks 10.4 Ba–S (3.32 to 3.65 Å), 3.5 Ag–S (2.52 Å) and 3.5 La–S (2.89 Å) bonds per nm², besides 6.9 Ag–La (3.44 Å) contacts, for the two new faces together.", "The slab is bare and stoichiometric. A learned potential (PET-OMat) chose its cut and starting positions, from which r²SCAN+rVV10 relaxed it, with its middle held. A reconstruction may have been missed.", "The remaining notes are on the crystal's structure and ground state.", "r²SCAN+rVV10 puts Cu's and Ag's filled d levels too high, so such a compound's gap is typically 0.6 to 1.1 eV too narrow, and can close."], "values": {"surface_energy_J_per_m2": 0.79, "ionisation_energy_eV": 4.98, "electron_affinity_eV": 2.84, "ionisation_energy_hse06_eV": 5.33, "electron_affinity_hse06_eV": 2.66, "gap_at_face_eV": 1.87, "filled_surface_states_above_valence_top_eV": 0.27, "tensile_surface_stress_averaged_over_directions_N_per_m": -0.1, "outer_atoms_move_out_from_slab_middle_A": {"Ba": -0.64, "S": 0.08, "Ag": -0.13}}, "structure": {"cell": {"a": 4.239, "b": 13.673, "c": 10.716}, "sites": [["Ag", "4c", 0, 0.4719, 0.25], ["Ba", "4c", 0, 0.7474, 0.25], ["La", "4a", 0, 0, 0], ["S", "4c", 0, 0.0796, 0.25], ["S", "8f", 0, 0.3615, 0.0614]], "relaxed_in": "r²SCAN+rVV10", "starting_structure": "a calculated one from the Open Quantum Materials Database", "slab": {"atoms": 48, "thickness_A": 21.4, "surface_cell": {"a": 4.24, "b": 13.67, "gamma": 90.0}}}, "ground_state": {"method": "r²SCAN+rVV10", "program": "dft", "energy_above_hull_meV_per_atom": 0, "magnetic_order": "none"}, "run_times": {"this_property": ["The learned potential PET-OMat, first guess at the structure, which DFT may not use (12 atoms): 9 s on 4 vCPUs (Intel Xeon).", "The learned potential PET-OMat, screening and relaxations of candidate slabs, 3 runs (at most 128 atoms): from 26 s (1 face) to 6.2 min (14 faces) on 16 vCPUs (AMD EPYC), summing to 7.5 min.", "r²SCAN+rVV10 relaxation in a fixed cell, 6 runs (cell with vacuum): from 23 s (24 atoms, 8 k-points, 5 steps) to 52 s (48 atoms, 8 k-points, 4 steps) on 16 vCPUs, summing to 3.8 min.", "r²SCAN+rVV10 single point, 6 runs (cell with vacuum): from 13 s (48 atoms, 4 k-points) to 41 s (60 atoms, 10 k-points) on 16 vCPUs (Intel Xeon), summing to 2.8 min.", "r²SCAN+rVV10 single point, 6 runs: from 16 s (12 atoms, 48 k-points) to 43 s (24 atoms, 10 k-points, cell with vacuum) on 4 vCPUs (Intel Xeon), summing to 2.6 min.", "r²SCAN+rVV10 single point with band energies, 3 runs (cell with vacuum): from 79 s (48 atoms, 10 k-points, bands at 21 k-points) to 1.8 min (60 atoms, 10 k-points, bands at 21 k-points) on 16 vCPUs (Intel Xeon), summing to 4.9 min.", "r²SCAN+rVV10 single point with band energies, 2 runs (12 atoms, bands at 1 k-point): 9 s (24 k-points) and 10 s (48 k-points) on 4 vCPUs (Intel Xeon).", "HSE06 single point with band energies (12 atoms, 48 k-points, bands at 2 k-points): 35 s on 16 vCPUs (AMD EPYC).", "HSE06 single point, 3 runs (cell with vacuum): from 37 s (24 atoms, 3 k-points) to 2.2 min (48 atoms, 4 k-points) on 16 vCPUs (Intel Xeon), summing to 3.8 min.", "Together these used 6.4 vCPU-hours.", "These runs were for 3 cuts of its faces together."]}}